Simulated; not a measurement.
{"formula": "Y3Pd2Si3", "space_group": "Cmcm", "property": "electric field gradients and quadrupole couplings", "method": {"name": "r²SCAN", "program": "dft", "known_error": "In our tests on 74 crystals, 83 quadrupole couplings of various elements lay typically 10% from the measured ones, and within 25% four times in five, though small ones can be far off."}, "notes": ["The gradients are for atoms at rest. Vzz is the tensor's principal value of largest size. A site's number counts its element's sites in the structure's order."], "caution": "Some of these results are doubtful; see the notes after them.", "structure": {"cell": {"a": 4.255, "b": 10.407, "c": 14.189}, "sites": [["Y", "4c", 0, 0.1316, 0.25], ["Y", "8f", 0, 0.4087, 0.1096], ["Pd", "8f", 0, 0.2995, 0.5964], ["Si", "4c", 0, 0.8357, 0.25], ["Si", "8f", 0, 0.1052, 0.0392]], "relaxed_in": "r²SCAN", "starting_structure": "a calculated one from the Materials Project"}, "values": {"sites": {"Y1": {"Vzz_1e21_V_per_m2": -5.27, "asymmetry": 0.19}, "Y2": {"Vzz_1e21_V_per_m2": 1.89, "asymmetry": 0.04}, "Pd": {"Vzz_1e21_V_per_m2": null}, "Si1": {"Vzz_1e21_V_per_m2": 1.36, "asymmetry": 0.76, "Vzz_axis": "along c"}, "Si2": {"Vzz_1e21_V_per_m2": 2.95, "asymmetry": 0.42, "Vzz_axis": "along b"}}}, "ground_state": {"method": "r²SCAN", "program": "dft", "energy_above_hull_meV_per_atom": 4, "magnetic_order": "none"}, "notes_on_the_results": {"notes": ["In 10²¹ V/m², Vzz comes out as +7.52 (asymmetry 0.00) at Pd. That isn't given as a value, since it's what is left of large parts that cancel, on which our codes have disagreed.", "By Löwdin's projections, Si1's p orbital along the axis of Vzz holds 1.06 electrons, and the two across it 1.14 each on average; Si2's p orbital along the axis of Vzz holds 0.94 electrons, and the two across it 1.10 each on average. These counts move charge from anions to cations, so they compare only between sites with like neighbours, and to about 0.03 electron. So small an imbalance says little about the gradient.", "At Y1 and Y2, a coarser mesh of k-points may change the gradient by up to a quarter, or by 0.04 × 10²¹ V/m² where it is small."]}, "run_times": {"this_property": ["r²SCAN single point with electric field gradients, 2 runs (16 atoms): 6 s (288 k-points) and 13 s (648 k-points) on 16 vCPUs (AMD EPYC).", "r²SCAN single point (16 atoms, 288 k-points): 9 s on 16 vCPUs (AMD EPYC).", "Together these used 7.5 vCPU-minutes."]}}